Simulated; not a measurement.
{"formula": "La2Pd6Cu", "space_group": "C2/m", "property": "optical response and colour of a metal", "method": {"name": "r²SCAN", "program": "dft", "known_error": "In our tests on 21 metals, its reflectance near 633 nm missed the measured one by 4 percentage points in the median, but by 19 to 28 in copper, TiN and AuAl₂, and in an earlier test by 38 in VN."}, "notes": ["The spectrum is that of independent particles, without local fields or spin–orbit coupling. The free electrons' damping isn't calculated, but taken as 0.1 eV. The transitions between bands are smeared by 0.1 eV, and their lifetimes, which would smooth peaks and dips, are left out.", "A reflectance is a flat surface's at normal incidence, and the colour is that of its mirror reflection in daylight. They and ε are means over polarisations. The film is free-standing and has that mean ε, and the sunlight is AM1.5G. The sphere is far smaller than the wavelength, and a value for a range is a mean over photon energy.", "r²SCAN misplaces the f levels of La, so the transitions from or to them are unreliable.", "The lowest plasmon is taken as the first energy at which ε₁ rises through zero with an ε₂ under 2, or under 5 if that zero is sharp. The strongest peak of energy loss can lie far higher. Over 8 eV ε₁ often grazes zero, so the plasmon can be many eV wide, and another zero could have counted. Its energy hasn't been tested against measurement."], "values": {"unscreened_plasma_energy_of_free_electrons_eV": 3.1, "least_unscreened_plasma_energy_over_polarisations_eV": 2.63, "polarisation_of_plasmon_and_onset": "in the direction in which the crystal conducts best", "lowest_plasmon_eV": 9.09, "interband_onset_eV": null, "reflectance_percent": {"450 nm": 48, "550 nm": 50, "633 nm": 51, "650 nm": 51}, "permittivity_at_633_nm": {"ε1": 4.6, "ε2": 20}, "interband_ε2": {"0.5 eV": 39, "0.75 eV": 35, "1 eV": 31, "1.25 eV": 22, "1.5 eV": 21, "2 eV": 20, "3 eV": 14, "5 eV": 9.4}, "colour_CIELAB": {"L*": 76, "a*": 0, "b*": 2, "C*": 2}, "sunlight_absorbed_by_an_opaque_piece_percent": 47, "daylight_through_a_10_nm_film_percent": 25, "width_of_hyperbolic_range_eV": 0.0, "absorption_of_a_small_sphere_in_water_um2_per_um3": {"400 to 700 nm": 14, "700 to 1350 nm": 5.4}, "mean_interband_ε2_from_800_to_2500_nm": 29}, "structure": {"cell": {"a": 9.789, "b": 5.685, "c": 6.252, "beta": 104.15}, "sites": [["La", "4i", 0.3596, 0, 0.1707], ["Pd", "4i", 0.1201, 0, 0.688], ["Pd", "8j", 0.1335, 0.2559, 0.3175], ["Cu", "2a", 0, 0, 0]], "relaxed_in": "r²SCAN", "starting_structure": "a calculated one from the Alexandria database"}, "ground_state": {"method": "r²SCAN", "program": "dft", "energy_above_hull_meV_per_atom": 57, "magnetic_order": "none"}, "notes_on_the_results": {"notes": ["The free electrons' plasma energy is 3.10 eV (3.7 at 43° from a, 2.8 at 29° from c and 2.6 along b). The plasmon is given for light polarised in the direction in which the crystal conducts best. That polarisation's ε₁ first rises through zero at 1.17 eV, but with an ε₂ of 22 that is too damped to count as a plasmon. The lowest zero that is sharp, or has little loss, is the plasmon at 9.09 eV.", "Up to 8 eV, the mean ε₂ of the transitions between bands has a local peak of 40 at 0.5 eV. For light polarised in the direction in which the crystal conducts best, the ε₂ of the transitions between bands is already over 1 at 0.3 eV, the lowest energy that is looked at, so no onset is given. A clear window, in which it stays under 1 just above the plasmon, is looked for only where the plasmon lies under 5 eV.", "At 633 nm, by axis, ε is −0.34 + 20i nearly perpendicular to the ab plane, 4.2 + 20i at 9° from a and 9.8 + 20i along b. Depending on the polarisation, the reflectance runs from 49 to 54%, a contrast of 5 points.", "The absorption of a small sphere of it in water has no strong, clear peak between 0.5 and 5 eV, but rises to 58 μm² per μm³ by 5 eV. The sphere's plasmon needs ε₁ near −3.5 and a small ε₂.", "From 1.94 eV to 3.06 eV, ε₁ is negative for one polarisation and positive for another, and that is the widest of several such stretches. But to count as hyperbolic it has to be larger in size than ε₂ in both, and no such range is 0.05 eV wide. Within that stretch it comes nearest at 2.48 eV, where ε is −1.6 + 14i perpendicular to the ab plane and 5.2 + 20i along b."]}, "run_times": {"this_property": ["r²SCAN single point with independent-particle optics (9 atoms, 384 k-points, 180 bands, k·p interpolation between the k-points): 9.3 min on 4 vCPUs (Intel Xeon)."]}}